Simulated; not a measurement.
{"material": "amorphous SiO₂/largely crystalline HfO₂ with an oxide layer of 50% Mg and 50% Sr, at 10.9×10¹⁴ cations/cm²", "family": "thinner and thicker dipole layers between amorphous silica and largely crystalline hafnia", "design": {"dopant": "Mg", "codopant": "Sr", "share": 50, "cations": 12}, "added_cations_1e14_per_cm2": {"Mg": 5.44, "Sr": 5.44}, "method": "Learned potentials made this structure. NEP89 quenched the two films, and PET-MAD relaxed them, and then, with every mass set to 25 u, melted the middle of the stack at 5000 K, held it at 3200 K for 4.5 ps, cooled it to 1400 K in 9 ps and then to 100 K, and relaxed it. r²SCAN at 500 eV (PAW, Γ point, dipole correction) then relaxed it for up to 12 steps, towards 0.12 eV/Å. Atoms tagged 0 stayed where the potentials put them, and those tagged 2 moved as one body. The undoped stacks' and crystalline oxides' values were calculated beforehand in the DFT code, with the same PAW files. A threshold shift is the vacuum step of a blank, which is the same stack with a layer of HfO₂, less this stack's. The blank's layer has as many cations as this one. What HSE06 adds to the blank is taken from a blank with eight. No cell was tested for whether bonds still join the silica to the hafnia.", "check_against_measurements": "At this dose the method failed its check. With La, Al and Y, mean shifts from the blank were 0.37 V off, where predicting no shift gives 0.29, though the three came out in the measured order. From the stack with no layer, which wasn't the check's zero, they were 0.20 V off. The measured values were interpolated or scaled from other doses, and the other elements and quantities are unchecked at this one. Measured with Mg alone, in other stacks: −0.2 V (Ritzenthaler et al., ICICDT 2015) and −0.5 V (Sato et al., VLSI Symposium 2008), both at unknown doses. Measured with Sr alone, in other stacks: the most negative of five caps of unknown dose (Kirsch et al., Applied Physics Letters, 2008), whose shifts were 0.25 to 0.6 V in size (Sivasubramani et al., VLSI Symposium 2007).", "limits": "There is no silicon channel, gate metal or fixed charge, and the layer was put at the interface by hand. The potentials have no explicit long-range electrostatics. PET-MAD's energies favour large dipoles more than r²SCAN's do, so it probably exaggerates differences between layers. The slab's free faces can set its gap. The melt's height is fixed by an assumed volume for each oxide, which the added thickness mostly repeats.", "note": "This is one small glass. Its step scatters from glass to glass by 0.6 to 1.2 V, depending on the layer, so only the mean of many is a prediction. A state's shares are as the DFT code divides it among the atoms, and another division would give other shares.", "zero_of_the_shifts": "The blank only adds HfO₂ to HfO₂, which should shift nothing, yet its vacuum step lies 0.41 ± 0.05 V from that of the stack with no layer, for an unknown cause. So the zero of these shifts is unsure by about that much, and those from the blank were mostly more negative than the measured ones.", "threshold_shift_of_all_cells_V": {"mean": -1.234, "standard_error": 0.091, "cells": 128, "mean_from_the_stack_with_no_layer": -0.824}, "r2SCAN": {"vacuum_step_hafnia_less_silica_eV": -0.36, "slab_gap_eV": 3.831, "highest_filled_state_shares": {"Si": 0.0, "O": 0.93, "Hf": 0.01, "Mg": 0.04, "Sr": 0.02}, "lowest_empty_state_shares": {"Si": 0.06, "O": 0.62, "Hf": 0.07, "Mg": 0.13, "Sr": 0.13}, "threshold_shift_V": -1.393, "largest_force_left_eV_per_angstrom": 0.11, "dopants": {"Mg": {"effective_coordination_number": 4.16, "oxygen_bond_angstrom": 1.992, "share_of_its_oxygens_on_Si": 0.2, "share_of_its_oxygens_on_Hf": 0.7}, "Sr": {"effective_coordination_number": 5.82, "oxygen_bond_angstrom": 2.596, "share_of_its_oxygens_on_Si": 0.52, "share_of_its_oxygens_on_Hf": 0.55}}, "Si_O_Si_bridges": 43, "oxygens_on_one_Si": 10, "O_O_bonds": 0}, "structure_from_the_learned_potentials": {"cell_angstrom": [10.5, 10.5, 30.0], "elements": "Si O O O O O O O O O Si O Si O O Si Si Si O O O O Si O O O O O Si O O Si O O O Si Si O O O O O O O O Si O Si O O Si Si Si O Si Si Si Si O O Si O O Si O O O Si O O Si O O O Hf Hf Hf O O Hf Hf O O O O Hf O O O Hf O O Hf O O O Hf O O Hf Hf Hf O Hf O O O O Hf O Hf O O O Hf Hf O O O O Hf O Hf O Hf O O O O Hf O O O O O O O Hf O O O O Hf Hf O Mg O O Mg O Mg O O Sr O O O Sr Sr Sr Mg Mg O O Sr Sr O Mg", "tags": "101111111000101100001001001001001111110001001000101111111000110011000111211211111111222211121212121221211221222221112122212122121222112111211222111111111111111111111111", "positions_angstrom": [[6.993, 4.302, 11.632], [1.604, 3.578, 8.789], [9.07, 1.666, 9.646], [7.562, 4.628, 15.424], [7.975, 5.529, 11.999], [8.099, 9.827, 10.147], [6.989, 10.496, 12.684], [6.189, 4.556, 10.247], [5.551, 9.469, 10.748], [5.848, 6.997, 9.152], [1.526, 3.075, 7.256], [8.261, 9.441, 5.525], [9.29, 2.296, 11.098], [1.726, 1.472, 7.191], [10.027, 7.001, 11.848], [0.99, 6.843, 11.136], [8.939, 3.014, 6.171], [4.393, 4.19, 7.198], [9.164, 0.213, 7.648], [5.529, 4.785, 6.14], [3.88, 1.049, 10.444], [5.599, 0.946, 6.354], [9.341, 0.075, 6.03], [0.272, 9.56, 13.252], [7.541, 5.536, 7.709], [2.897, 3.779, 6.592], [4.399, 1.904, 12.893], [0.413, 10.182, 5.768], [8.28, 0.438, 8.968], [1.964, 7.457, 12.204], [4.138, 5.215, 8.431], [7.196, 8.347, 6.157], [10.452, 3.384, 10.904], [7.556, 8.106, 11.964], [0.664, 10.085, 10.546], [0.577, 0.114, 12.112], [1.518, 9.095, 9.589], [2.593, 3.132, 11.292], [1.435, 9.415, 8.008], [3.192, 10.084, 6.12], [8.231, 4.339, 5.468], [9.841, 1.197, 12.145], [5.116, 2.912, 7.894], [6.744, 0.899, 8.683], [8.487, 6.832, 9.794], [7.1, 5.345, 6.15], [7.702, 2.66, 7.195], [7.386, 6.855, 8.653], [3.061, 9.087, 10.181], [7.171, 6.848, 5.469], [1.408, 3.809, 10.375], [5.021, 5.668, 9.76], [3.265, 1.703, 11.809], [7.904, 2.97, 11.589], [4.302, 10.102, 9.911], [8.51, 6.893, 11.389], [7.066, 9.593, 11.382], [1.708, 10.411, 6.752], [7.702, 8.119, 7.687], [9.097, 1.572, 5.379], [6.471, 3.87, 14.528], [2.409, 3.45, 15.67], [4.488, 10.1, 8.349], [6.295, 1.896, 7.492], [0.952, 7.599, 9.708], [2.018, 0.832, 12.383], [5.653, 8.899, 6.175], [4.717, 10.113, 6.74], [10.487, 3.394, 6.682], [1.459, 5.34, 10.824], [3.961, 3.088, 15.97], [4.342, 3.396, 17.49], [4.657, 5.975, 24.62], [1.359, 5.967, 20.854], [10.285, 2.452, 19.28], [6.096, 9.478, 23.094], [0.129, 5.952, 19.191], [1.37, 4.134, 18.861], [9.321, 4.486, 19.505], [7.617, 0.76, 20.469], [4.985, 9.675, 19.024], [1.034, 0.663, 18.964], [6.264, 2.486, 20.97], [6.763, 3.662, 18.674], [2.215, 5.977, 24.569], [0.845, 2.477, 23.088], [9.908, 9.477, 24.62], [4.981, 0.728, 22.803], [4.248, 4.567, 19.781], [4.962, 2.597, 19.243], [3.49, 9.3, 20.279], [10.23, 7.727, 22.806], [0.609, 7.886, 16.708], [4.982, 7.726, 22.807], [7.4, 7.297, 16.007], [10.231, 4.228, 22.804], [5.606, 0.65, 14.258], [2.215, 2.477, 24.562], [6.55, 8.215, 18.74], [8.761, 4.226, 24.198], [6.098, 2.477, 23.099], [7.576, 4.087, 20.458], [9.908, 5.976, 24.62], [7.495, 7.869, 20.454], [3.728, 0.857, 18.725], [4.981, 4.226, 22.806], [2.257, 0.725, 22.607], [8.795, 2.419, 20.743], [0.846, 5.978, 23.094], [2.215, 9.481, 24.567], [3.509, 4.224, 24.195], [7.466, 2.48, 24.576], [7.509, 4.222, 22.613], [6.275, 0.834, 18.884], [2.538, 4.105, 20.539], [10.171, 9.516, 19.3], [7.509, 0.732, 22.613], [8.726, 9.547, 20.705], [7.508, 7.727, 22.612], [4.656, 9.476, 24.618], [3.509, 0.725, 24.192], [9.014, 0.773, 18.912], [6.095, 5.976, 23.096], [6.933, 10.376, 15.654], [3.51, 7.725, 24.196], [7.466, 9.48, 24.567], [6.787, 5.974, 20.83], [2.259, 4.228, 22.608], [6.205, 9.545, 20.934], [8.76, 7.726, 24.196], [9.909, 2.475, 24.617], [10.23, 0.726, 22.802], [4.632, 8.883, 17.222], [9.868, 9.246, 17.268], [4.656, 2.474, 24.621], [1.074, 2.451, 20.921], [4.252, 1.537, 15.632], [2.446, 0.606, 20.425], [7.466, 5.978, 24.569], [0.979, 9.518, 20.951], [1.2, 7.802, 18.736], [2.258, 7.726, 22.612], [0.846, 9.477, 23.092], [8.762, 0.726, 24.197], [0.032, 5.831, 17.124], [6.613, 8.805, 16.788], [6.832, 2.328, 14.608], [3.561, 2.32, 20.73], [3.752, 8.455, 15.54], [4.236, 5.983, 11.088], [8.835, 6.091, 15.696], [4.564, 9.517, 14.146], [10.245, 7.316, 14.969], [5.931, 5.653, 17.41], [3.17, 6.931, 14.485], [6.076, 4.31, 12.978], [1.892, 9.036, 15.789], [3.368, 4.899, 13.222], [4.235, 7.987, 12.381], [2.003, 0.805, 16.677], [2.152, 7.901, 20.612], [1.357, 8.009, 13.949], [4.946, 4.164, 15.162], [10.288, 2.598, 17.246], [7.876, 1.864, 16.859], [8.576, 9.083, 14.358], [9.256, 7.381, 19.562], [1.004, 4.069, 16.886]]}, "structure_after_r2SCAN": {"cell_angstrom": [10.5, 10.5, 30.0], "elements": "Si O O O O O O O O O Si O Si O O Si Si Si O O O O Si O O O O O Si O O Si O O O Si Si O O O O O O O O Si O Si O O Si Si Si O Si Si Si Si O O Si O O Si O O O Si O O Si O O O Hf Hf Hf O O Hf Hf O O O O Hf O O O Hf O O Hf O O O Hf O O Hf Hf Hf O Hf O O O O Hf O Hf O O O Hf Hf O O O O Hf O Hf O Hf O O O O Hf O O O O O O O Hf O O O O Hf Hf O Mg O O Mg O Mg O O Sr O O O Sr Sr Sr Mg Mg O O Sr Sr O Mg", "tags": "101111111000101100001001001001001111110001001000101111111000110011000111211211111111222211121212121221211221222221112122212122121222112111211222111111111111111111111111", "positions_angstrom": [[6.95, 4.306, 11.623], [1.604, 3.578, 8.789], [9.058, 1.682, 9.628], [7.379, 4.686, 15.404], [7.919, 5.539, 12.011], [8.087, 9.841, 10.156], [6.936, 10.489, 12.692], [6.178, 4.558, 10.219], [5.53, 9.46, 10.746], [5.848, 6.997, 9.152], [1.526, 3.075, 7.256], [8.261, 9.441, 5.525], [9.263, 2.322, 11.079], [1.726, 1.472, 7.191], [10.016, 6.952, 11.846], [0.975, 6.843, 11.128], [8.939, 3.014, 6.171], [4.393, 4.19, 7.198], [9.164, 0.213, 7.648], [5.529, 4.785, 6.14], [3.846, 1.037, 10.426], [5.599, 0.946, 6.354], [9.341, 0.075, 6.03], [0.197, 9.554, 13.205], [7.541, 5.536, 7.709], [2.897, 3.779, 6.592], [4.35, 1.917, 12.862], [0.413, 10.182, 5.768], [8.28, 0.438, 8.968], [1.945, 7.483, 12.184], [4.138, 5.215, 8.431], [7.196, 8.347, 6.157], [10.402, 3.434, 10.871], [7.551, 8.111, 11.953], [0.633, 10.098, 10.512], [0.537, 0.114, 12.084], [1.499, 9.091, 9.587], [2.535, 3.111, 11.276], [1.435, 9.415, 8.008], [3.192, 10.084, 6.12], [8.231, 4.339, 5.468], [9.831, 1.23, 12.12], [5.116, 2.912, 7.894], [6.744, 0.899, 8.683], [8.482, 6.824, 9.798], [7.1, 5.345, 6.15], [7.702, 2.66, 7.195], [7.386, 6.855, 8.653], [3.04, 9.073, 10.171], [7.171, 6.848, 5.469], [1.376, 3.819, 10.366], [5.013, 5.673, 9.757], [3.22, 1.692, 11.784], [7.874, 2.982, 11.574], [4.281, 10.087, 9.91], [8.494, 6.885, 11.397], [7.043, 9.596, 11.384], [1.708, 10.411, 6.752], [7.702, 8.119, 7.687], [9.097, 1.572, 5.379], [6.332, 3.888, 14.496], [2.255, 3.458, 15.622], [4.488, 10.1, 8.349], [6.295, 1.896, 7.492], [0.925, 7.596, 9.699], [1.986, 0.81, 12.361], [5.653, 8.899, 6.175], [4.717, 10.113, 6.74], [10.487, 3.394, 6.682], [1.468, 5.344, 10.83], [3.808, 3.101, 15.919], [4.193, 3.419, 17.433], [4.459, 5.999, 24.586], [1.16, 5.987, 20.817], [10.091, 2.478, 19.25], [5.898, 9.502, 23.06], [-0.059, 5.972, 19.148], [1.179, 4.15, 18.819], [9.13, 4.523, 19.49], [7.427, 0.782, 20.438], [4.808, 9.706, 19.003], [0.848, 0.684, 18.924], [6.07, 2.516, 20.93], [6.576, 3.706, 18.648], [2.017, 6.001, 24.535], [0.647, 2.501, 23.054], [9.71, 9.501, 24.586], [4.783, 0.752, 22.768], [4.033, 4.596, 19.724], [4.766, 2.63, 19.219], [3.291, 9.327, 20.232], [10.032, 7.751, 22.772], [0.45, 7.904, 16.678], [4.784, 7.75, 22.773], [7.277, 7.377, 15.936], [10.033, 4.252, 22.77], [5.507, 0.66, 14.25], [2.017, 2.501, 24.528], [6.363, 8.208, 18.708], [8.563, 4.249, 24.163], [5.9, 2.501, 23.064], [7.387, 4.12, 20.43], [9.71, 6.0, 24.586], [7.311, 7.884, 20.423], [3.54, 0.891, 18.703], [4.783, 4.25, 22.772], [2.059, 0.748, 22.572], [8.601, 2.442, 20.701], [0.648, 6.002, 23.06], [2.017, 9.504, 24.533], [3.311, 4.248, 24.16], [7.268, 2.504, 24.542], [7.311, 4.246, 22.579], [6.09, 0.863, 18.845], [2.334, 4.132, 20.506], [9.977, 9.539, 19.26], [7.311, 0.756, 22.579], [8.535, 9.566, 20.668], [7.31, 7.75, 22.578], [4.458, 9.5, 24.584], [3.311, 0.749, 24.158], [8.826, 0.788, 18.884], [5.897, 6.0, 23.062], [6.807, 10.417, 15.653], [3.312, 7.749, 24.161], [7.268, 9.504, 24.533], [6.59, 5.997, 20.8], [2.061, 4.252, 22.574], [6.013, 9.567, 20.887], [8.562, 7.75, 24.162], [9.711, 2.499, 24.583], [10.032, 0.75, 22.768], [4.48, 8.941, 17.19], [9.703, 9.272, 17.202], [4.458, 2.498, 24.586], [0.88, 2.475, 20.883], [4.117, 1.551, 15.587], [2.25, 0.635, 20.396], [7.268, 6.002, 24.535], [0.779, 9.541, 20.909], [1.015, 7.818, 18.699], [2.06, 7.75, 22.578], [0.648, 9.501, 23.058], [8.563, 0.75, 24.162], [-0.143, 5.846, 17.082], [6.471, 8.843, 16.777], [6.718, 2.354, 14.587], [3.365, 2.351, 20.7], [3.634, 8.475, 15.514], [4.215, 5.98, 11.076], [8.682, 6.125, 15.662], [4.444, 9.544, 14.116], [10.132, 7.32, 14.924], [5.731, 5.678, 17.399], [3.101, 6.929, 14.468], [5.991, 4.313, 12.935], [1.765, 9.025, 15.768], [3.232, 4.897, 13.19], [4.237, 7.96, 12.404], [1.889, 0.791, 16.677], [1.96, 7.928, 20.581], [1.281, 8.007, 13.929], [4.79, 4.163, 15.089], [10.088, 2.627, 17.221], [7.681, 1.906, 16.87], [8.494, 9.137, 14.396], [9.063, 7.401, 19.517], [0.826, 4.074, 16.838]]}, "run_times": ["melt and quench of 2 cells with the learned potential PET-MAD, 64 runs (168 atoms): 3,238 to 5,884 s each on 4 vCPUs (AMD EPYC, Intel Xeon).", "r²SCAN relaxation, 128 runs (168 atoms): 125 to 979 s each on 16 vCPUs (AMD EPYC, Intel Xeon).", "HSE06 single point, 4 runs (168 atoms): 448 to 914 s each on 16 vCPUs (AMD EPYC, Intel Xeon)."]}